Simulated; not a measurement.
{"formula": "C5H5CuIN3O2", "space_group": "P2_1/c", "property": "band gap", "method": {"name": "HSE06, without phonons or spin–orbit coupling, but for the values that name the coupling", "program": "dft", "known_error": "In our tests on 80 compounds of Cu or Ag, HSE06 missed the measured gap by 0.35 eV on average, and was usually too narrow."}, "notes": ["The change that spin–orbit coupling makes to the gap is from HSE06 made self-consistent with it."], "caution": "The crystal's structure or ground state is in some doubt; see the notes after the results.", "structure": {"cell": {"a": 3.956, "b": 7.539, "c": 27.146, "beta": 87.62}, "sites": [["Cu", "4e", 0.2417, 0.0753, 0.4731], ["C", "4e", 0.0485, 0.2437, 0.8247], ["C", "4e", 0.0358, 0.0425, 0.6189], ["C", "4e", 0.1182, 0.6162, 0.1949], ["C", "4e", 0.1681, 0.2561, 0.8731], ["C", "4e", 0.1606, 0.0366, 0.6658], ["O", "4e", 0.3434, 0.1756, 0.1586], ["O", "4e", 0.478, 0.1735, 0.7232], ["N", "4e", 0.1261, 0.0935, 0.4007], ["N", "4e", 0.3249, 0.12, 0.8932], ["N", "4e", 0.3372, 0.1865, 0.6836], ["H", "4e", 0.0694, 0.1602, 0.5963], ["H", "4e", 0.0904, 0.1222, 0.8041], ["H", "4e", 0.2185, 0.6225, 0.2313], ["H", "4e", 0.3762, 0.0084, 0.8736], ["H", "4e", 0.4106, 0.1307, 0.9278], ["I", "4e", 0.2843, 0.7352, 0.489]], "relaxed_in": "r²SCAN+rVV10", "starting_structure": "a measured one from the Crystallography Open Database"}, "values": {"band_gap_eV": 1.29, "gap_type": "direct", "valence_top_at": "Γ", "conduction_bottom_at": "Γ", "least_direct_gap_eV": 1.29, "band_gap_with_spin_orbit_eV": 1.2, "least_direct_gap_with_spin_orbit_eV": 1.2}, "ground_state": {"method": "r²SCAN+rVV10", "program": "dft", "energy_above_hull_meV_per_atom": 340, "band_gap_eV": 0.45, "band_gap_with_spin_orbit_eV": 0.39, "magnetic_order": "none"}, "notes_on_the_results": {"notes": ["The coupling changes the ground state's gap by at most a third, and on average narrows its direct gaps by under a third of the least one, so the bands are taken not to be inverted by it.", "The remaining notes are on the crystal's structure and ground state.", "Its volume ends 7% smaller than in the measured structure from which it began. The calculation leaves out thermal and zero-point expansion.", "The ground state's band edges weren't searched for again with spin–orbit coupling, so its gap with that may be too wide."]}, "run_times": {"this_property": ["HSE06 single point with band energies (68 atoms, 15 k-points, bands at 7 k-points): 48 s on 32 vCPUs (AMD EPYC).", "HSE06+SOC single point with band energies (68 atoms, 15 k-points, bands at 1 k-point): 3.6 min on 32 vCPUs (AMD EPYC).", "Together these used 2.4 vCPU-hours."]}}